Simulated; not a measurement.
{"formula": "C19H31ClN2O", "space_group": "P1", "property": "spin–orbit splittings at the band edges", "method": {"name": "r²SCAN with spin–orbit coupling", "program": "dft", "known_error": "In our tests on 11 semiconductors with no atom heavier than tellurium, r²SCAN's split-off energies were typically 5% under the measured ones (in Carrier and Wei, arXiv:cond-mat/0403409), while its gaps are usually too narrow, and its spin splittings have had only one test against measurement (Sakano et al., arXiv:1205.3005)."}, "notes": ["The bands, and so the gap, were made self-consistent with spin–orbit coupling, with no atom moved.", "Coordinates of k are in the reciprocal axes of the conventional cell.", "The remaining notes are on the crystal's structure and ground state.", "In a crystal of molecules, the gap in r²SCAN+rVV10 was typically 35 to 45% narrower than by G₀W₀ in our tests."], "values": {"r²SCAN_gap_without_the_coupling_eV": 4.63, "r²SCAN_gap_with_the_coupling_eV": 4.63, "valence_top_at": "near k = (−0.52, 0.42, 0.06)", "conduction_bottom_at": "zone-boundary point k = (0, 0.5, −0.5)", "valence_spin_splitting_meV": 7, "valence_spin_splitting_coefficient_α_eV_Å": "under 0.05", "conduction_spin_splitting_meV": 0, "conduction_spin_splitting_coefficient_α_eV_Å": "under 0.05"}, "structure": {"cell": {"a": 7.173, "b": 7.176, "c": 9.733, "alpha": 102.44, "beta": 95.29, "gamma": 110.61}, "sites": [["C", "1a", 0, 0, 0], ["C", "1a", 0.0054, 0.4328, 0.2394], ["C", "1a", 0.0811, 0.3316, 0.4657], ["C", "1a", 0.1756, 0.5405, 0.168], ["C", "1a", 0.2785, 0.5222, 0.5251], ["C", "1a", 0.2817, 0.7298, 0.5094], ["C", "1a", 0.3793, 0.6631, 0.2704], ["C", "1a", 0.5161, 0.3695, 0.9314], ["C", "1a", 0.6132, 0.8955, 0.8476], ["C", "1a", 0.65, 0.9535, 0.9963], ["C", "1a", 0.7137, 0.3624, 0.7295], ["C", "1a", 0.7245, 0.415, 0.8906], ["C", "1a", 0.7701, 0.8908, 0.7749], ["C", "1a", 0.843, 0.0057, 0.0738], ["C", "1a", 0.871, 0.059, 0.2353], ["C", "1a", 0.8957, 0.347, 0.5231], ["C", "1a", 0.9096, 0.893, 0.2939], ["C", "1a", 0.919, 0.3932, 0.6856], ["C", "1a", 0.9636, 0.9439, 0.851], ["H", "1a", 0.0253, 0.5522, 0.7353], ["H", "1a", 0.0621, 0.8991, 0.2855], ["H", "1a", 0.0849, 0.9393, 0.7934], ["H", "1a", 0.1126, 0.2051, 0.4942], ["H", "1a", 0.1513, 0.0401, 0.0587], ["H", "1a", 0.1282, 0.6451, 0.1202], ["H", "1a", 0.1752, 0.2539, 0.2765], ["H", "1a", 0.1948, 0.4289, 0.08], ["H", "1a", 0.3069, 0.5391, 0.6401], ["H", "1a", 0.3672, 0.9373, 0.3927], ["H", "1a", 0.401, 0.4868, 0.4819], ["H", "1a", 0.448, 0.5586, 0.2967], ["H", "1a", 0.4165, 0.2083, 0.8816], ["H", "1a", 0.4815, 0.7616, 0.216], ["H", "1a", 0.4448, 0.4666, 0.8949], ["H", "1a", 0.4635, 0.8611, 0.7893], ["H", "1a", 0.5238, 0.3956, 0.047], ["H", "1a", 0.5296, 0.9652, 0.0533], ["H", "1a", 0.6093, 0.2015, 0.682], ["H", "1a", 0.6475, 0.4571, 0.6838], ["H", "1a", 0.7344, 0.0784, 0.2647], ["H", "1a", 0.7428, 0.8479, 0.6586], ["H", "1a", 0.7986, 0.3253, 0.9347], ["H", "1a", 0.7665, 0.2011, 0.4769], ["H", "1a", 0.8207, 0.5783, 0.9375], ["H", "1a", 0.8015, 0.7427, 0.2293], ["H", "1a", 0.8532, 0.4641, 0.4885], ["H", "1a", 0.8625, 0.3577, 0.1639], ["H", "1a", 0.8907, 0.9059, 0.4052], ["H", "1a", 0.9813, 0.2912, 0.7252], ["H", "1a", 0.9839, 0.5432, 0.3259], ["O", "1a", 0.2232, 0.8377, 0.5975], ["N", "1a", 0.0415, 0.2704, 0.3019], ["N", "1a", 0.3625, 0.7959, 0.4002], ["Cl", "1a", 0.4375, 0.1927, 0.2785]], "relaxed_in": "r²SCAN+rVV10", "starting_structure": "a measured one from the Crystallography Open Database"}, "ground_state": {"method": "r²SCAN+rVV10", "program": "dft", "energy_above_hull_meV_per_atom": 109, "magnetic_order": "none"}, "notes_on_the_results": {"notes": ["Without the coupling, neither edge is a threefold level that lies clear of the other bands, so no split-off energy is given.", "Spins at the valence edge: the band's two branches lie 6.5 meV apart. The edge lies 0.088 Å⁻¹ from the zone-boundary point k = (0.5, −0.5, 0), where time reversal makes them meet, and 1.7 meV higher than the band there. Near that point they have no splitting that is linear in k, or one with a coefficient under 0.05 eV Å. The fit gives about 0.041, which is too small to be resolved here.", "Spins at the conduction edge: the band's two branches lie within 1 meV of each other. Near the zone-boundary point k = (0, 0.5, −0.5) they have no splitting that is linear in k, or one with a coefficient under 0.05 eV Å."]}, "run_times": {"this_property": ["r²SCAN single point, 2 runs (54 atoms): 7 s (24 k-points) and 25 s (100 k-points) on 16 vCPUs (AMD EPYC).", "r²SCAN single point with band energies, 2 runs (54 atoms, 24 k-points): 19 s (bands at 44 k-points) and 31 s (bands at 92 k-points) on 16 vCPUs (AMD EPYC).", "r²SCAN+SOC single point with band energies (54 atoms, 24 k-points, with a search for the band edges over many further k-points): 86 s on 16 vCPUs (AMD EPYC).", "Together these used 45 vCPU-minutes."]}}